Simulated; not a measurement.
{"formula": "Ca3CoRhO6", "space_group": "C2/c", "property": "effective masses", "method": {"name": "r²SCAN+U without spin–orbit coupling or phonons, as the bare bands' conductivity masses, averaged over each edge's carriers at 300 K", "program": "The DFT code and BoltzTraP2 26.3.1"}, "notes": ["A carrier's mass is the harmonic mean over directions.", "The distance to the next band is the least at one k-point, among the states within 0.1 eV of the edge.", "The moments are held in their order, which a real crystal may have lost at 300 K. Another order, even of nearly the same energy, can halve or double a heavy mass.", "Values are capped at 50 mₑ. A heavier mass is only rough, and the interpolation's noise can make it far too light.", "These masses can depend strongly on the U, and with the same U two codes differed by a quarter in one of our tests. Real carriers in such a crystal may hop as small polarons, which are left out.", "The remaining notes are on the crystal's structure and ground state.", "r²SCAN+U can choose the wrong magnetic order, or give one to a crystal that really has none."], "caution": "Some of these results are doubtful; see the notes after them.", "values": {"electron_mass_mₑ": 8.4, "electron_masses_by_direction_mₑ": {"at 9° from [10−1]": 5.2, "at 26° from the normal to the ab plane": 6.7, "along b": "over 50"}, "electron_density_of_states_mass_mₑ": 5.9, "effective_density_of_conduction_states_at_300_K_per_cm3": 3.6e+20, "distance_to_the_next_conduction_band_of_its_spin_eV": 0.01, "hole_mass_mₑ": 5.9, "hole_masses_by_direction_mₑ": {"at 16° from [10−1]": 2.9, "at 2° from [101]": 9.1, "along b": 19}, "hole_density_of_states_mass_mₑ": 5.7, "effective_density_of_valence_states_at_300_K_per_cm3": 3.4e+20, "distance_to_the_next_valence_band_of_its_spin_eV": 0.0}, "structure": {"cell": {"a": 8.868, "b": 9.148, "c": 6.443, "beta": 92.6}, "sites": [["Ca", "4e", 0, 0.1182, 0.25], ["Ca", "8f", 0.1812, 0.4345, 0.3879], ["Co", "4e", 0, 0.7602, 0.25], ["Rh", "4c", 0.25, 0.25, 0], ["O", "8f", 0.0602, 0.3538, 0.0512], ["O", "8f", 0.1229, 0.0784, 0.9117], ["O", "8f", 0.222, 0.3139, 0.7037]], "relaxed_in": "r²SCAN+U (U = 2.3 eV on Co)", "starting_structure": "a calculated one from the Materials Project"}, "ground_state": {"method": "r²SCAN+U", "program": "dft", "energy_above_hull_meV_per_atom": 20, "magnetic_order": "antiferromagnetic"}, "notes_on_the_results": {"notes": ["Electrons: 5.21 mₑ at 9° from [10−1], 6.70 at 26° from the normal to the ab plane and 58 along b, with a harmonic mean of 8.37. Their density-of-states mass, with all bands and valleys, is 5.89 mₑ. At the edge's own wavevector, the next band of its spin lies 0.18 eV higher. Among the states within 0.1 eV of the edge, that vertical distance falls to about 0.01 eV.", "HSE06 puts a band edge in another valley, so the masses may differ from these.", "The gap of these bands, 0.24 eV, is well under HSE06's, 1.53, but HSE06 can overstate the gaps of such compounds, so either may be the nearer.", "The real crystal may be a metal, without these band edges.", "The magnetic cell is twice as large as the crystal's primitive cell. That folds the bands, so the next band can be the same one, brought from another wavevector.", "The remaining notes are on the crystal's structure and ground state.", "The crystal has moments on Rh, which has no U, and in our tests on such compounds so narrow a gap in r²SCAN+U was typically a seventh of HSE06's.", "The ground state leaves out spin–orbit coupling, which is strong on Rh, and can change or remove the moments, and with them the order and any gap."], "on_the_method": {"known_error": "We have no test on magnets or on bands as narrow as its electrons' and holes', whose masses depend strongly on the functional and the U, and whose real carriers often hop as small polarons."}}, "run_times": {"this_property": ["r²SCAN+U single point with band energies, 7 runs (44 atoms, 72 k-points, spin-polarised): from 68 s (bands at 38 k-points) to 3.8 min (bands at 238 k-points) on 16 vCPUs (AMD EPYC), summing to 20 min.", "BoltzTraP2, band interpolation and Boltzmann transport (44 atoms, 20 bands, 417 irreducible k-points): 7 s on 4 vCPUs (AMD EPYC).", "Together these used 5.2 vCPU-hours."]}}